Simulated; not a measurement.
{"formula": "KZnNpSe3", "space_group": "Cmcm", "property": "magnetic ground state among collinear orders", "method": {"name": "r²SCAN+rVV10", "program": "dft", "known_error": "On compounds of Ce, Yb and the actinides in our tests, it told rightly whether a magnet has a net moment or is an antiferromagnet in 29 of 41, and gave moments to 30 of 43 that have no magnetic order."}, "notes": ["The moments are spins alone, and a site's is that within a sphere whose radius is about 0.4 of its atom's shortest bond.", "The values with spin–orbit coupling rest on a further run, with no atom moved and the spins started along c. All the others leave it out. A small change in an actinide's spin doesn't show that the coupling matters little.", "A partly filled 5f shell has several states in r²SCAN, and a calculation can end in one that is up to 0.1 eV per atom above the lowest, with another gap and another ranking of the magnetic orders.", "The moments on neptunium are the spins alone, without the orbital moment, which opposes the spin and is usually as large or larger. The real moments on neptunium, and their order, may be quite different, or they may vanish.", "r²SCAN puts the filled 5f levels of neptunium too high and the empty ones too low, so the real gap may be much wider than r²SCAN's.", "With spin–orbit coupling a gap in r²SCAN+rVV10 is usually too narrow, so it needn't be nearer the real one than the gap without."], "caution": "Some of these results are doubtful; see the notes after them.", "structure": {"cell": {"a": 4.192, "b": 14.322, "c": 11.179}, "sites": [["K", "4c", 0, 0.2542, 0.25], ["Zn", "4c", 0, 0.5388, 0.25], ["Np", "4a", 0, 0, 0], ["Se", "4c", 0, 0.9338, 0.25], ["Se", "8f", 0, 0.3676, 0.5696]], "relaxed_in": "r²SCAN+rVV10", "starting_structure": "a calculated one from the Alexandria database"}, "values": {"magnetic_order": "ferromagnetic", "kind_of_order_is_decided_in_this_method": false, "net_moment_μB_per_formula_unit": 4.0, "magnetisation_T": 0.28, "site_moments_μB": {"Np": 3.74}, "with_spin_orbit": {"sizes_of_spin_moments_μB": {"Np": 3.6}, "net_spin_moment_μB_per_formula_unit": 3.88}, "without_it_on_the_same_k_points": {"sizes_of_spin_moments_μB": {"Np": 3.74}, "net_spin_moment_μB_per_formula_unit": 4.0}, "list_of_orders": [{"order": "parallel spins", "energy_meV_per_magnetic_atom": 0}, {"order": "spins opposed in none of the Np–Np pairs at 4.19 Å, none at 5.59 Å and all at 7.46 Å", "energy_meV_per_magnetic_atom": 0.5}, {"order": "spins opposed in none of the Np–Np pairs at 4.19 Å, half at 5.59 Å and none at 7.46 Å", "energy_meV_per_magnetic_atom": 1.8}, {"order": "spins opposed in none of the Np–Np pairs at 4.19 Å, half at 5.59 Å and all at 7.46 Å", "energy_meV_per_magnetic_atom": 2.2}, {"order": "spins opposed in none of the Np–Np pairs at 4.19 Å, all at 5.59 Å and all at 7.46 Å", "energy_meV_per_magnetic_atom": 3.6}]}, "ground_state": {"method": "r²SCAN+rVV10", "program": "dft", "energy_above_hull_meV_per_atom": 24}, "notes_on_the_results": {"notes": ["By their coarse meshes of k-points, the list's energies can be several meV off.", "The magnetic order is undecided, since the lowest states are too close to rank with confidence. One of them has opposed spins and no net moment, and the values are for another. The pairs that Se bridges at over 140° are Np–Se–Np at 5.59 Å (143°).", "This is the lowest state found from nine collinear starts. The list's distances and energies, per Np, are from rougher runs with fewer k-points, on the structure relaxed from parallel spins. With the full k-points, and relaxed only where that promised a gain, the best other state lies 0.1 meV per Np higher. In the rougher runs, an opposed order at +2.3 meV per Np has a gap in r²SCAN+rVV10 that is 0.45 eV wider than parallel spins'. The list leaves out further states, from +2.3 up.", "A run with spin–orbit coupling can settle in several states, so it was started both afresh and from the saved density of a run without the coupling. The start from the density gives the values with the coupling, since it ended 185 meV per Np atom below the fresh start, which had a gap of 0.11 eV. These starts can't rule out a still lower state. Each run that read the density was on the DFT code, and its time includes a repeat of the run that saved it."]}}